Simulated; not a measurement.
{"formula": "YPd2Ge2", "space_group": "I4/mmm", "property": "dilute substitutional solute", "of": {"solute": "As"}, "method": {"name": "r²SCAN supercell, relaxed in a fixed cell and corrected for its strain", "program": "dft", "known_error": "In pure non-magnetic metals, plain r²SCAN missed 22 measured heats of solution by 0.13 eV on average and up to 0.5, 32 changes of volume by 0.6 Å³ and up to 3.8, with transition metals' the worst, and 18 bindings with a vacancy by 0.07 eV and up to 0.2, and all three heats at saturation were 0.3 to 0.7 eV too high; no compound was checked."}, "notes": ["One atom of As took the place of one of Ge or Pd or Y in a supercell of 50 atoms that repeats every 9.5 Å, and the atoms were relaxed in the fixed cell. Each of three unlike sites was calculated."], "caution": "Some of these results are doubtful; see the notes after them.", "structure": {"cell": {"a": 4.233, "c": 10.152}, "sites": [["Y", "2a", 0, 0, 0], ["Pd", "4d", 0, 0.5, 0.25], ["Ge", "4e", 0, 0, 0.3806]], "relaxed_in": "r²SCAN", "starting_structure": "a calculated one from the Open Quantum Materials Database"}, "values": {"replaces": "Ge", "heat_of_solution_from_its_element_eV": -0.56, "chemical_potential_of_the_replaced_atom_for_that_heat_from_its_element_eV": -0.35, "heat_of_solution_at_saturation_eV": 0.83, "change_of_volume_Å3_per_solute_atom": 0.4}, "ground_state": {"method": "r²SCAN", "program": "dft", "energy_above_hull_meV_per_atom": 0, "magnetic_order": "none"}, "notes_on_the_results": {"notes": ["Its heat of solution on Ge is −0.56 eV, counted from black As (space group Cmce, not its usual form), so dissolving it gives off heat. That is for the growth of the host that favours the solute most, with a chemical potential, counted from the element at 0 K, of −0.35 eV for Ge, in equilibrium with solid Y₃Pd₄Ge₄ (structure by analogy) and solid YPd₃Ge₂ from Alexandria. The heat would be 0.84 eV on Pd and 1.79 eV on Y, in the growth that favours each. So those differences needn't be site preferences. The As prefers the site of Ge to that of Pd by 1.71 eV where the host is grown poorest in Ge, the site of Ge to that of Pd by 1.07 eV where it is poorest in Pd, and the site of Ge to that of Pd by 1.18 eV where it is poorest in Y. At saturation the heat on Ge is 0.83 eV, with chemical potentials, counted from the elements at 0 K, of −1.12 eV for As and −0.08 eV for Ge, in equilibrium with solid YAs from the Materials Project and solid YPd₆Ge₄ from Alexandria. That heat depends on how stable solid YPd₆Ge₄ really is, for which only a predicted structure was used. The higher the heat at saturation, the less dissolves.", "With the As on Ge, relaxing moves the nearest atoms: 1 Ge by 0.07 Å outwards; 4 Pd by 0.01 Å outwards. The As ends 0.07 Å off the site, and as nearest neighbours has 1 Ge at 2.43 Å and 4 Pd at 2.54 Å. By the cell's stress and the host's bulk modulus, each atom of As would swell the crystal by 0.4 Å³, or 2% of a mean atom's volume. This state has no moments, and no run started with one on the solute.", "On Pd the As would change the volume by +5.4 Å³, and has 4 Ge at 2.59 to 2.69 Å, 4 Pd at 2.70 to 3.23 Å and 1 Y at 3.21 Å. On Y it would change the volume by +3.3 Å³, ends 0.96 Å off the site, and has 2 Pd at 2.70 Å and 4 Ge at 2.80 Å.", "No site between the atoms was calculated. Each cell was relaxed again after the As had been pushed 0.3 Å off its place, so that no symmetry could hold it. That lowered the cell's energy by 0.66 eV for the lone As on Y, and the results above are for that form. A lower form may still have been missed. Zero-point motion and the entropy of vibrations are left out.", "The remaining notes are on the crystal's structure and ground state.", "Learned potentials relaxed some other structures of this formula and put them higher, and DFT didn't calculate them, so one may still be lower."]}, "run_times": {"this_property": ["Choice of a supercell: 3 s on 16 vCPUs (AMD EPYC).", "r²SCAN single point, 11 runs: from 27 s (5 atoms, 1,750 k-points) to 4.5 min (50 atoms, 175 k-points) on 16 vCPUs (AMD EPYC), summing to 22 min.", "r²SCAN relaxation in a fixed cell, 10 runs (50 atoms, 18 k-points): from 26 s (4 steps) to 1.8 min (7 steps) on 16 vCPUs (AMD EPYC), summing to 9.7 min.", "Together these used 8.3 vCPU-hours.", "Its runs, timed or not, include those on the perfect crystal, but not any shared ones behind its elements' energies and its competing phases."]}}